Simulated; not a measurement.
{"formula": "Sc2CF2", "space_group": "P-3m1", "property": "point defect", "of": {"defect": "interstitial H"}, "method": {"name": "HSE06 supercell at one k-point, with the atoms held where r²SCAN+rVV10 left them after a search in PBEsol, and corrected for its size", "program": "VASP 6.6.1, with our DFT code for the band gap and the permittivities, and pydefect 0.10.1 for the correction", "known_error": "Hydrogen's levels were 0.09 eV from measured ones on average in eight semiconductors."}, "notes": ["Charges from +1 to −1 were calculated, in a supercell of 90 atoms whose images lie 9.9 Å apart. There, at one mean-value k-point, away from Γ, VASP relaxed twelve defect structures with PBEsol, and then, with r²SCAN+rVV10, the best at each charge that the defect held. A relaxation stops, often at its first step in the second functional, once it is predicted to gain under 4 meV more in the first or 8 meV in the second, and that gain is counted. One that runs out of steps may have up to 50 meV left. The size correction (after Kumagai and Oba) uses a static permittivity of 10 to 31 by axis.", "Only its likeliest places were calculated, so a lower one may have been missed. Only the nearest neighbours are listed, so longer bonds may be left out.", "The remaining notes are on the crystal's structure and ground state.", "The gap in r²SCAN+rVV10 is typically 20 to 30% too narrow, by our tests."], "caution": "Some of these results are doubtful; see the notes after them.", "structure": {"cell": {"a": 3.302, "c": 6.435}, "sites": [["Sc", "2d", "1/3", "2/3", 0.1954], ["C", "1a", 0, 0, 0], ["F", "2d", "1/3", "2/3", 0.6367]], "relaxed_in": "r²SCAN+rVV10", "starting_structure": "a calculated one from the Open Quantum Materials Database"}, "values": {"host_band_gap_eV": 1.85, "stable_charges": [1, -1], "further_charges_may_be_stable": true, "transition_levels": [{"charges": "+1/-1", "above_valence_band_eV": 1.71, "below_conduction_band_eV": 0.14}]}, "ground_state": {"method": "r²SCAN+rVV10", "program": "our DFT code", "energy_above_hull_meV_per_atom": 0, "magnetic_order": "none"}, "notes_on_the_results": {"notes": ["VASP then ran HSE06 on three of the defect's structures and on the perfect cell, with the atoms held. Those are the states that were stable in r²SCAN or might become so, and the hybrid hasn't tested any other charge. The valence-band top is the perfect cell's highest level, moved by r²SCAN's step from its k-point to the true top, and the gap of 1.9 eV is HSE06's by our DFT code.", "As the Fermi level rises through the gap, the defect's charge goes from +1 to −1. (+1/−1) lies 1.71 eV above the valence-band top and 0.14 eV below the conduction-band bottom. It takes more than one electron at once, but there the charge 0 lies 0.03 eV higher, so near that a negative U isn't shown.", "Counting from the valence-band top, the study from r²SCAN+rVV10's energies, in the same gap, has (+1/−1) unsettled at 1.50 eV.", "At a charge of +1, it has 1 C at 1.09 Å. At a charge of −1, it has 3 Sc at 2.01 Å, 3 F at 2.17 Å and 1 C at 2.31 Å.", "Not every starting structure settled in the search for a distortion that traps an electron at a charge of +1, so a lower state at a charge of 0 may have been missed."]}, "run_times": {"this_property": ["Our DFT code, r²SCAN single point, 2 runs (5 atoms): 3 s (726 k-points) and 4 s (196 k-points) on 4 vCPUs (AMD EPYC).", "Our DFT code, r²SCAN single point with band energies, 2 runs (5 atoms, 196 k-points): 3 s (bands at 132 k-points) and 4 s (bands at 22 k-points) on 4 vCPUs (AMD EPYC).", "Our DFT code, HSE06 single point with band energies (5 atoms, 288 k-points, bands at 1 k-point): 20 s on 16 vCPUs (Intel Xeon).", "Our DFT code, r²SCAN single point with band energies (5 atoms, 375 k-points, bands at 4 k-points): 6 s on 4 vCPUs (Intel Xeon).", "Our DFT code, r²SCAN DFPT Γ-point phonons, permittivity and Born charges with their ground state (5 atoms, 288 k-points, further k-points of its own for the field's response): 47 s on 4 vCPUs (Intel Xeon).", "pydefect, finite-size charge corrections, 14 runs: 2 to 3 s each on 4 vCPUs, summing to 32 s.", "Its runs, timed or not, include those on the perfect crystal, and the semilocal search for the defect's structures."]}}